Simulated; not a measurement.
{"formula": "ZnMn2(PO4)2·H2O", "space_group": "P2_1/c", "property": "magnetic ordering temperature, exchange couplings and magnons", "method": {"name": "r²SCAN+U (U = 1.7 eV on Mn) fit to collinear orders' energies, with a classical Monte Carlo", "program": "The DFT code and UppASD 6.0.2", "known_error": "On oxides and fluorides with a U it was mostly too low, and came within a quarter of the measured ordering temperature for 7 of 9 in our first test but only 1 of 11 in a second, where it gave 0.1 to 2 times the measured one, and it was far too high for a ferromagnetic iodide."}, "notes": ["The couplings are from the energies of collinear orders, with the relaxed crystal held. 23 runs were made, in cells of up to 128 atoms. The k-meshes have 8 to 16 points.", "The magnons are from linear spin-wave theory without anisotropy.", "The Curie–Weiss temperature is much rougher than an ordering temperature, and can have the wrong sign where couplings compete.", "A coupling's neighbours are the number of such pairs that an atom of its first site has, on average.", "With the same couplings, quantum spins S would have mean-field and Curie–Weiss temperatures (S + 1)/S times as large as these classical ones.", "With a U the couplings and magnons may still be too strong. Classical spins order too low, which can hide that in the temperature.", "An element's sites are numbered as they come in the structure.", "The remaining notes are on the crystal's structure and ground state.", "In our tests on oxides of divalent Mn or Ni, the gap in r²SCAN with a U was mostly too narrow, by up to 1.8 eV.", "r²SCAN+U can choose the wrong magnetic order, or give one to a crystal that really has none."], "caution": "The crystal's structure or ground state is in some doubt; see the notes after the results.", "structure": {"cell": {"a": 8.186, "b": 10.179, "c": 9.426, "beta": 118.08}, "sites": [["Zn", "4e", 0.0657, 0.1192, 0.4383], ["Mn", "4e", 0.2607, 0.6157, 0.7809], ["Mn", "4e", 0.4197, 0.6402, 0.5334], ["H", "4e", 0.1972, 0.0965, 0.8227], ["H", "4e", 0.2682, 0.1301, 0.0013], ["P", "4e", 0.0229, 0.1773, 0.1352], ["P", "4e", 0.3756, 0.5846, 0.1726], ["O", "4e", 0.0279, 0.7215, 0.7707], ["O", "4e", 0.1128, 0.063, 0.2583], ["O", "4e", 0.1503, 0.6322, 0.5167], ["O", "4e", 0.1642, 0.2338, 0.0869], ["O", "4e", 0.1721, 0.5326, 0.0935], ["O", "4e", 0.3049, 0.0854, 0.9275], ["O", "4e", 0.3925, 0.6852, 0.3001], ["O", "4e", 0.4115, 0.6499, 0.0427], ["O", "4e", 0.4913, 0.5316, 0.7524]], "relaxed_in": "r²SCAN+U (U = 1.7 eV on Mn)", "starting_structure": "a measured one from the Crystallography Open Database"}, "values": {"neel_temperature_K": 16, "mean_field_temperature_K": 32, "curie_weiss_temperature_K": -36, "model_keeps_the_order": true, "magnon_bandwidth_meV": 3.3, "fastest_magnon_speed_km_per_s": 1.2, "slowest_magnon_speed_km_per_s": 0.66, "mean_spins_with_what_they_induce_μB": {"Mn1": 5.0, "Mn2": 5.0}, "chief_couplings": [{"pair": "Mn1–Mn2", "distance_Å": 3.17, "neighbours": 1, "spins": "opposed", "J_meV": -3.78}, {"pair": "Mn1–Mn2", "distance_Å": 3.26, "neighbours": 1, "spins": "opposed", "J_meV": -1.82}, {"pair": "Mn1–Mn2", "distance_Å": 5.57, "neighbours": 1, "spins": "parallel", "J_meV": -0.03}, {"pair": "Mn1–Mn2", "distance_Å": 5.84, "neighbours": 1, "spins": "parallel", "J_meV": -0.04}, {"pair": "Mn1–Mn2", "distance_Å": 6.15, "neighbours": 1, "spins": "opposed", "J_meV": 0.03}, {"pair": "Mn1–Mn2", "distance_Å": 6.28, "neighbours": 1, "spins": "parallel", "J_meV": -0.12}, {"pair": "Mn1–Mn2", "distance_Å": 6.59, "neighbours": 1, "spins": "opposed", "J_meV": -0.37}, {"pair": "Mn2–Mn2", "distance_Å": 3.32, "neighbours": 1, "spins": "opposed", "J_meV": -2.77}, {"pair": "Mn2–Mn2", "distance_Å": 5.22, "neighbours": 2, "spins": "parallel", "J_meV": -0.32}, {"pair": "Mn2–Mn2", "distance_Å": 6.27, "neighbours": 2, "spins": "opposed", "J_meV": -0.75}, {"pair": "Mn1–Mn1", "distance_Å": 4.77, "neighbours": 1, "spins": "opposed", "J_meV": 0.02}, {"pair": "Mn1–Mn1", "distance_Å": 5.45, "neighbours": 2, "spins": "parallel", "J_meV": -0.12}, {"pair": "Mn1–Mn1", "distance_Å": 5.53, "neighbours": 1, "spins": "opposed", "J_meV": -0.44}, {"pair": "Mn1–Mn1", "distance_Å": 6.49, "neighbours": 2, "spins": "opposed", "J_meV": -0.37}]}, "ground_state": {"method": "r²SCAN+U", "program": "dft", "energy_above_hull_meV_per_atom": 0, "magnetic_order": "antiferromagnetic"}, "notes_on_the_results": {"notes": ["They are fitted to E = −Σ J e·e over pairs of unit vectors, so a positive J favours parallel spins. There are 16 couplings, out to 6.6 Å, which take in those of longer bonds. Of the couplings, 2 are too small to tell from none, and taken as none. The fit misses the energies by 0.00 meV per spin, where those energies span 8.7 meV per spin.", "All of one atom's couplings add up to: Mn1 +6.68, Mn2 +9.40 meV. In such a sum each counts as positive where it favours this order. In the model, parallel spins lie 8.7 meV per spin above this order, with the structure held.", "In the model this order is stable against every small turn, so no spiral, canting or other order lies lower.", "The remaining notes are on the crystal's structure and ground state.", "In rougher runs, whose k-points may differ, another magnetic order lies only 1.8 meV per Mn above the one that is given, and has a gap in r²SCAN+U that is about 0.3 eV narrower."]}, "run_times": {"this_property": ["r²SCAN+U single point, 23 runs (spin-polarised): from 17 s (64 atoms, 16 k-points) to 48 s (128 atoms, 12 k-points) on 16 vCPUs (AMD EPYC), summing to 13 min.", "UppASD, classical Heisenberg Monte Carlo temperature scan with the model's ground state and spin waves (8 spins and 50 couplings per cell, supercells of some thousands of spins): 28 s on 16 vCPUs (AMD EPYC).", "Together these used 3.6 vCPU-hours."]}}